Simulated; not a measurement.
{"formula": "Zr6CuBi2", "space_group": "P-62m", "property": "electron–phonon coupling and superconductivity", "method": {"name": "Harmonic phonons and their coupling to the electrons by linear response in PBEsol, with spin–orbit coupling, and then the isotropic Eliashberg equations, with an assumed μ* of 0.13, the conventional value (arXiv:cond-mat/9604124), which we take at the phonons' root mean square energy", "program": "dft", "known_error": "In our tests on 11 heavy superconductors it gave 0.4 to 3.4 times the measured transition temperatures, and typically 0.8 times."}, "notes": ["The mesh of phonons stands for a supercell 11 Å wide. The electrons' smearing of 0.4 eV, with which the phonons were calculated, can hide a weak charge-density wave. For the sums over the Fermi surface, the phonons and their coupling were interpolated onto a much denser mesh.", "A transition temperature of zero means that none was found down to 0.1 K.", "Our own script gets the gap at 0 K, which is Δ and not 2Δ, from the isotropic transition by Mitrović's fit, the coherence length from that gap, and the penetration depth from λ and the plasma energy, as means over directions for a crystal without defects.", "It's in PBEsol since the DFT code's linear response in r²SCAN doesn't take spin–orbit coupling."], "caution": "Some of these results are doubtful; see the notes after them.", "structure": {"cell": {"a": 7.82, "c": 3.814}, "sites": [["Zr", "3f", 0.3965, 0, 0], ["Zr", "3g", 0.7632, 0, 0.5], ["Cu", "1a", 0, 0, 0], ["Bi", "2d", "1/3", "2/3", 0.5]], "relaxed_in": "r²SCAN", "starting_structure": "a calculated one from the Materials Project"}, "values": {"electron_phonon_coupling_lambda": 0.37, "lambda_by_the_element_that_moves": {"Zr": 0.24, "Cu": 0.04, "Bi": 0.09}, "three_lowest_branches_share_of_lambda_percent": 19, "most_strongly_coupled_share_of_the_zone_that_gives_half_of_lambda_percent": 43, "superconducting_temperature_K": 0.15, "superconducting_temperature_at_other_mu_star_K": {"0.10": 0.41, "0.16": 0}, "superconducting_temperature_anisotropic_K": 0.17, "superconducting_temperature_by_mcmillans_formula_K": 0.17, "superconducting_temperature_by_allen_and_dynes_formula_K": 0.17, "superconducting_gap_meV": 0.022, "london_penetration_depth_nm": 85, "coherence_length_nm": 1800, "sommerfeld_coefficient_with_phonon_enhancement_mJ_per_K2_per_mol_of_formula_units": 26, "states_of_both_spins_at_fermi_level_per_eV_per_atom": 0.88, "plasma_energy_eV": 2.7, "root_mean_square_fermi_speed_1e6_m_per_s": 0.26, "coupling_weighted_logarithmic_mean_phonon_energy_meV": 15, "coupling_weighted_root_mean_square_phonon_energy_meV": 17, "lambda_times_mean_square_phonon_energy_meV2": 110, "phonon_energy_below_which_half_of_lambda_lies_meV": 16, "highest_phonon_energy_meV": 32}, "ground_state": {"method": "r²SCAN", "program": "dft", "energy_above_hull_meV_per_atom": 0, "magnetic_order": "none"}, "notes_on_the_results": {"notes": ["The values aren't for the structure given, but for the one to which it relaxes again in PBEsol without spin–orbit coupling, where its volume is 3.1% smaller.", "The density of states is averaged over much less than 0.1 eV, and a mean over that range differs from it.", "The anisotropic transition temperature is from equations that let the gap vary over the Fermi surface, and follow the density of states away from the Fermi level. At a quarter of that temperature, the middle 90% of the states at the Fermi level have gaps of 0.019 to 0.034 meV, a spread of 57% of their mean. With a transition under 1 K, that spread is unsure, and isn't among the values.", "With an eighth of the points on the mesh for the Fermi surface, λ comes out within 1%, and the transition within 0.1 K. The full mesh's density of states is within 3% of the converged one. The phonons' own mesh wasn't refined. At q = (0, 0, 0.5) and q = (0.5, 0, 0.5) in the reciprocal axes of the cell that is given, where a distortion would double the primitive cell, the phonons are merely interpolated, so an instability there could be missed."]}, "run_times": {"this_property": ["PBEsol single point, 2 runs (9 atoms): 7 s (54 k-points) and 21 s (637 k-points) on 4 vCPUs (AMD EPYC).", "PBEsol relaxation (9 atoms, 250 k-points, 6 steps): 29 s on 4 vCPUs (AMD EPYC).", "PBEsol+SOC DFPT electron–phonon coupling with its ground state, Boltzmann resistivity and Eliashberg equations (9 atoms, 324 k-points, 12-point q-mesh, 6,144-point fine k- and q-mesh): 6.1 h on 60 vCPUs (AMD EPYC).", "Together these used 364 vCPU-hours."]}}